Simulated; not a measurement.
{"kind": "a ferroelectric domain wall in a random alloy", "material": "Ga₀.₆₆₇Y₀.₃₃₃N", "phase": "wurtzite (P6₃mc), whose non-polar parent has flat hexagonal layers. That phase is assumed, and needn't be the stable one, nor switch in practice", "condition": "on its own relaxed lattice", "wall": "180° wall on (10-10), the zigzag inversion boundary IDB*", "method": "Plane-wave PAW DFT at 0 K, with no applied field and no zero-point energy, in the DFT code, whose builds are named with the runs below. The main method is r²SCAN+rVV10, on whose forces the structures were relaxed. The periodic cell has 216 sites and two walls, and is 27 Å long. It holds one random arrangement (number 1), with the guests spread evenly over the planes, and its lattice is the single domain's, relaxed in the host's shape. The wall's energy is the mean of four walls, from two cells in which the domains have changed places, so that the alloy's local preference for either domain cancels. One wall was then put at four places, 2.9 Å apart, which climbing elastic bands join, with the wall held flat, so that all the rows of atoms in one plane reverse together. A wall that moves row by row meets lower barriers. The learned potential PET-MAD proposed starts and steps. It relaxed 6 shaken copies of each single domain, 11 of each place of the wall and several starting paths for each band, and DFT tried the lowest. A copy of a single domain in which a row had reversed wasn't counted, though in a rich alloy one can be lower. The values in r²SCAN, PBEsol, LDA and HSE06 are single points on the main method's structures, stretched as each one's lattice of the pure host is, which tend to agree better than separate relaxations would. In a rich alloy the pure host's stretch leaves the other methods under stress. The DFT code's energies are on a shifted 2×2×1 k-mesh, at a cutoff of 540 eV (510 in HSE06). Its search for lower electronic states was on for each of those points, which were closed shells, without spin.", "numerical_checks": "One arrangement in a small cell is only a sample. Along one series of AlScN the wall's energy strayed from a smooth trend by up to about 20%. Barriers hold only for the cell that is named, since in AlN eight lone defects' effects on one changed by 100% of their mean size, on average, in a cell of twice the area.", "series": ["The 180° wall on (10-10), the zigzag inversion boundary IDB*, in GaN alloyed with Y, in arrangement 1, changing the share of its Ga that is replaced", "The 180° wall on (10-10), the zigzag inversion boundary IDB*, in GaN with about 33% of its Ga replaced, in arrangement 1, changing the guests"], "lab_check": "No measured barrier or binding energy was found, nor any directly measured wall energy, so those are unchecked. The main method met five of six marks on walls' structure and gap, which were set beforehand. At GaN's (10-10) wall one domain's Ga layers lie 7.5 pm along c from the other's N layers, against a measured 8 ± 1 (7% less), and the wall expands by 4.7 pm, against 0 ± 4, which is the miss (1.7% of the planes' spacing; Labat et al., doi:10.1021/acsnano.5b03857). That plane is lower than (11-20), as is seen. The gap there is unchanged within 0.4%, where luminescence suggests a fall of 0.55% (arXiv:1607.04036). That met its mark only barely, so small changes of a gap shouldn't be trusted. In GaN with 31% Sc, the steps between facing columns are 2% larger for the metals, and 15% smaller for N, than those imaged in a film that its authors modelled at that share (arXiv:2312.08645).", "wall_energy_mJ_per_m2": {"r²SCAN+rVV10": 173, "r²SCAN": 161, "PBEsol": 154, "LDA": 170, "HSE06": 151}, "mean_barrier_of_the_three_steps_in_both_directions_mJ_per_m2": {"r²SCAN+rVV10": 318, "r²SCAN": 315, "PBEsol": 291, "LDA": 312, "HSE06": 316}, "agreement": "The methods agree on the sign of the wall's energy, and span 13% of the largest value. The methods agree on the sign of the mean barrier to one step of the wall, and span 8% of the largest value.", "frame": "The wall lies in the xy plane, with the domain A above it and B below, and a step moves it upwards, so that B grows. From the non-polar parent, A's cations are shifted against its anions towards +x, and B's towards −x, and at a 90° wall both towards +z as well. A row is a line of atoms along x.", "steps": [{"band": 1, "cations_in_the_rows_that_reverse": {"Ga": 8, "Y": 4}, "barrier_upwards_and_downwards_eV": {"r²SCAN+rVV10": [1.875, 2.82], "r²SCAN": [1.896, 2.804], "PBEsol": [1.742, 2.577], "LDA": [1.801, 2.715], "HSE06": [1.938, 2.806]}}, {"band": 2, "cations_in_the_rows_that_reverse": {"Ga": 8, "Y": 4}, "barrier_upwards_and_downwards_eV": {"r²SCAN+rVV10": [2.487, 2.101], "r²SCAN": [2.485, 2.107], "PBEsol": [2.313, 1.936], "LDA": [2.412, 2.021], "HSE06": [2.491, 2.119]}}, {"band": 3, "cations_in_the_rows_that_reverse": {"Ga": 8, "Y": 4}, "barrier_upwards_and_downwards_eV": {"r²SCAN+rVV10": [1.944, 1.619], "r²SCAN": [1.899, 1.587], "PBEsol": [1.723, 1.486], "LDA": [1.863, 1.593], "HSE06": [1.855, 1.569]}}], "in_r²SCAN+rVV10": {"lattice_Å": {"a": 3.401, "c": 5.28}, "shift_between_the_domains_as_a_share_of_the_pure_host's": 0.903, "wall's_area_in_the_cell_Å2": 107.7, "pure_host's_wall_energy_mJ_per_m2": 343, "bonds_and_charges": {"about": "An ion's neighbours are the counter-ions within 1.27 times the mean of its three shortest bonds.", "in_a_single_domain": {"Ga": {"ions_by_number_of_neighbours": {"4": 72}, "shortest_mean_longest_bond_Å": [1.878, 1.98, 2.214], "least_and_most_Bader_charge": [1.56, 1.66]}, "N": {"least_and_most_Bader_charge": [-1.88, -1.62]}, "Y": {"ions_by_number_of_neighbours": {"4": 29, "5": 7}, "shortest_mean_longest_bond_Å": [2.148, 2.254, 2.797], "least_and_most_Bader_charge": [1.96, 2.05]}}, "within_2.9_Å_of_the_walls": {"Ga": {"ions_by_number_of_neighbours": {"4": 32}, "shortest_mean_longest_bond_Å": [1.875, 1.973, 2.228], "least_and_most_Bader_charge": [1.55, 1.67]}, "N": {"least_and_most_Bader_charge": [-1.88, -1.62]}, "Y": {"ions_by_number_of_neighbours": {"4": 11, "5": 5}, "shortest_mean_longest_bond_Å": [2.145, 2.255, 2.717], "least_and_most_Bader_charge": [1.96, 2.06]}}}}, "gap_on_the_k-mesh,_which_misses_Γ,_in_a_single_domain_and_with_the_walls_eV": {"r²SCAN+rVV10": [2.67, 2.7], "HSE06": [3.48, 3.5]}, "structure_in_r²SCAN+rVV10": {"about": "The atoms within 2.9 Å of the plane where the domains were joined, in Å.", "cell": [[10.559, 0.0, 0.0], [0.0, 10.203, 0.0], [-0.119, 1.643, 26.483]], "atoms": ["Ga -0.430 6.598 -1.981", "N 3.042 6.918 -2.034", "Ga -0.424 -0.087 -2.044", "N 2.831 -0.355 -2.104", "Ga -0.413 3.549 -1.995", "N 3.155 3.548 -2.211", "Ga 4.995 6.716 -1.908", "N 8.195 6.488 -2.067", "Y 5.073 -0.082 -1.907", "N 8.144 0.123 -1.848", "Ga 5.040 3.453 -2.028", "N 8.185 3.429 -2.035", "Ga 2.172 8.363 -1.127", "N 0.018 8.412 -1.013", "Y 2.276 1.671 -1.462", "N 0.071 1.707 -1.484", "Y 2.471 5.148 -0.925", "N 0.164 5.069 -0.872", "Y 7.950 8.384 -0.865", "N 5.679 8.242 -0.919", "Ga 7.652 1.817 -1.086", "N 5.664 1.890 -1.000", "Ga 7.501 4.975 -1.092", "N 5.467 5.062 -1.010", "Ga 0.286 8.370 1.051", "N 2.235 8.218 0.797", "Y -0.112 1.659 0.800", "N 2.112 1.622 0.699", "Ga 0.361 5.154 1.140", "N 2.314 5.148 1.274", "Ga 5.663 8.464 1.042", "N 7.584 8.625 1.337", "Ga 5.774 1.747 0.933", "N 7.892 1.738 0.956", "Ga 5.581 4.965 0.949", "N 7.555 4.812 0.841", "Y 2.870 10.114 1.771", "N -0.349 9.977 2.078", "Y 2.805 3.205 2.037", "N -0.236 3.541 2.075", "Ga 3.015 6.788 1.898", "N -0.270 6.785 2.000", "Ga 8.207 10.277 2.018", "N 5.123 10.282 1.790", "Ga 8.333 3.428 1.941", "N 5.057 3.298 1.808", "Y 8.089 6.609 2.011", "N 5.055 6.729 1.876"]}, "run_times": ["r²SCAN+rVV10 relaxation of the unit cell, with starts or steps proposed by the learned potential PET-MAD, and its Berry phases (4 atoms): 25 s on 8 vCPUs (AMD EPYC).", "r²SCAN+rVV10 relaxations and elastic bands of a clean wall in the DFT code, with starts or steps proposed by the learned potential PET-MAD (36 atoms): 317 s on 8 vCPUs (AMD EPYC).", "r²SCAN+rVV10 single points, with a search for lower electronic states (36 atoms): 57 s on 8 vCPUs (AMD EPYC).", "r²SCAN+rVV10 relaxations of the alloy's two single domains, in the DFT code, with starts or steps proposed by the learned potential PET-MAD (216 atoms): 598 s on 16 vCPUs (AMD EPYC).", "r²SCAN+rVV10 relaxations of the alloy with the wall at one place, in the DFT code, with starts or steps proposed by the learned potential PET-MAD, 5 runs (216 atoms): 229 to 339 s each on 16 vCPUs (AMD EPYC).", "r²SCAN+rVV10 elastic bands of one step of the wall, in the DFT code, with starts or steps proposed by the learned potential PET-MAD, 3 runs (216 atoms): 1,594 to 3,648 s each on 16 vCPUs (AMD EPYC).", "r²SCAN+rVV10 single points, with a search for lower electronic states (216 atoms): 2,739 s on 16 vCPUs (AMD EPYC).", "r²SCAN relaxation of the unit cell, with starts or steps proposed by the learned potential PET-MAD, and its Berry phases (4 atoms): 25 s on 8 vCPUs (AMD EPYC).", "r²SCAN single points, with a search for lower electronic states (216 atoms): 3,011 s on 16 vCPUs (Intel Xeon).", "PBEsol relaxation of the unit cell, with starts or steps proposed by the learned potential PET-MAD, and its Berry phases (4 atoms): 22 s on 8 vCPUs (AMD EPYC).", "PBEsol single points, with a search for lower electronic states (216 atoms): 450 s on 16 vCPUs (AMD EPYC).", "LDA relaxation of the unit cell, with starts or steps proposed by the learned potential PET-MAD, and its Berry phases (4 atoms): 28 s on 8 vCPUs (AMD EPYC).", "LDA single points, with a search for lower electronic states (216 atoms): 446 s on 16 vCPUs (AMD EPYC).", "HSE06 relaxation of the unit cell, with starts or steps proposed by the learned potential PET-MAD (4 atoms): 28 s on 8 vCPUs (AMD EPYC).", "HSE06 single points, with a search for lower electronic states (216 atoms): 277 s on one H100."]}